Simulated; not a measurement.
{"formula": "Ba2AgGaN", "space_group": "P2_1/m", "property": "optical response and colour of a metal", "method": {"name": "r²SCAN+rVV10", "program": "dft", "known_error": "In our tests on 21 metals, its reflectance near 633 nm missed the measured one by 4 percentage points in the median, but by 19 to 28 in copper, TiN and AuAl₂, and in an earlier test by 38 in VN."}, "notes": ["The spectrum is that of independent particles, without local fields or spin–orbit coupling. The free electrons' damping isn't calculated, but taken as 0.1 eV. The transitions between bands are smeared by 0.1 eV, and their lifetimes, which would smooth peaks and dips, are left out.", "A reflectance is a flat surface's at normal incidence, and the colour is that of its mirror reflection in daylight. They and ε are means over polarisations. The film is free-standing and has that mean ε, and the sunlight is AM1.5G. The sphere is far smaller than the wavelength, and a value for a range is a mean over photon energy. The dip is the lowest clear local minimum from 390 to 750 nm, and its place is only rough.", "r²SCAN+rVV10 puts the filled d bands of Ag too high, so any transitions from them begin too low, in a true metal by some tenths of an eV.", "The lowest plasmon is taken as the first energy at which ε₁ rises through zero with an ε₂ under 2, or under 5 if that zero is sharp. The strongest peak of energy loss can lie far higher. Over 8 eV ε₁ often grazes zero, so the plasmon can be many eV wide, and another zero could have counted. Its energy hasn't been tested against measurement."], "structure": {"cell": {"a": 7.504, "b": 4.403, "c": 8.779, "beta": 110.75}, "sites": [["Ba", "2e", 0.1807, 0.25, 0.3837], ["Ba", "2e", 0.2012, 0.25, 0.9569], ["Ag", "2e", 0.642, 0.25, 0.3048], ["Ga", "2e", 0.5581, 0.25, 0.7232], ["N", "2e", 0.8227, 0.25, 0.8391]], "relaxed_in": "r²SCAN+rVV10", "starting_structure": "a calculated one from the Alexandria database"}, "values": {"unscreened_plasma_energy_of_free_electrons_eV": 2.62, "least_unscreened_plasma_energy_over_polarisations_eV": 1.4, "polarisation_of_plasmon_and_onset": "in the direction in which the crystal conducts best", "lowest_plasmon_eV": 8.83, "interband_onset_eV": null, "reflectance_percent": {"450 nm": 32, "550 nm": 27, "633 nm": 36, "650 nm": 36}, "permittivity_at_633_nm": {"ε1": 2.5, "ε2": 5.5}, "dip_in_reflectance": {"wavelength_nm": 530, "reflectance_percent": 27}, "interband_ε2": {"0.5 eV": 37, "0.75 eV": 23, "1 eV": 13, "1.25 eV": 8.0, "1.5 eV": 6.4, "2 eV": 5.5, "3 eV": 7.6, "5 eV": 4.3}, "colour_CIELAB": {"L*": 61, "a*": 9, "b*": -3, "C*": 10}, "sunlight_absorbed_by_an_opaque_piece_percent": 58, "daylight_through_a_10_nm_film_percent": 55, "width_of_hyperbolic_range_eV": 0.0, "absorption_of_a_small_sphere_in_water_um2_per_um3": {"400 to 700 nm": 22, "700 to 1350 nm": 13}, "mean_interband_ε2_from_800_to_2500_nm": 16}, "ground_state": {"method": "r²SCAN+rVV10", "program": "dft", "energy_above_hull_meV_per_atom": 71, "magnetic_order": "none"}, "notes_on_the_results": {"notes": ["The free electrons' plasma energy is 2.62 eV (3.7 along b, 2.3 along a and 1.4 perpendicular to the ab plane). The plasmon is given for light polarised in the direction in which the crystal conducts best. That polarisation's ε₁ first rises through zero at 2.20 eV, but with an ε₂ of 3.2 that is too damped to count as a plasmon. With such a loss a zero counts only if its width is under a fifth of its energy, and this one's width is 0.67 eV. The lowest zero that is sharp, or has little loss, is the plasmon at 8.83 eV.", "Up to 8 eV, the mean ε₂ of the transitions between bands has local peaks of 8.0 at 2.8 eV and 4.7 at 5.2 eV. For light polarised in the direction in which the crystal conducts best, the ε₂ of the transitions between bands is already over 1 at 0.3 eV, the lowest energy that is looked at, so no onset is given. A clear window, in which it stays under 1 just above the plasmon, is looked for only where the plasmon lies under 5 eV.", "At 633 nm, by axis, ε is −3.0 + 3.7i along b, 3.9 + 6.9i nearly perpendicular to the ab plane and 6.6 + 5.8i at 8° from a. Depending on the polarisation, the reflectance runs from 28 to 51%, a contrast of 23 points.", "Between 0.5 and 5 eV, a small sphere of it in water absorbs with its most prominent peak at 4.00 eV, where its cross-section for each volume is 61 μm² per μm³ and ε is −0.29 + 3.9i for the polarisation that absorbs most. The sphere's plasmon needs ε₁ near −3.5 and a small ε₂.", "From 5.48 eV to 8 eV, the highest that is looked at, ε₁ is negative for one polarisation and positive for another, and that is the widest of several such stretches. But to count as hyperbolic it has to be larger in size than ε₂ in both, and no such range is 0.05 eV wide. Within that stretch it comes nearest at 6.36 eV, where ε is −0.91 + 3.8i nearly perpendicular to the bc plane and 1.2 + 3.1i at 6° from c."]}, "run_times": {"this_property": ["r²SCAN+rVV10 single point with independent-particle optics (10 atoms, 240 k-points, 120-point k-mesh for the optics, 153 bands, k·p interpolation between the k-points): 47 s on 16 vCPUs (AMD EPYC)."]}}